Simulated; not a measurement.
{"reaction": "ZnMe(NMe2) → ZnHMe + MeN=CH2", "what": "β-Hydride elimination from NMe2 in (dimethylamido)(methyl)zinc, in the gas", "ligands": {"Me": "methyl", "NMe2": "dimethylamido"}, "about": "Each species is calculated as one uncharged molecule in vacuum, in its lowest form found, whatever its form in a real solid, liquid or vapour. Molecules are chosen to fill series, and some have never been made.", "series": ["β-Hydride elimination from X in ZnMeX, in the gas", "β-Hydride elimination from NMe2 in Zn(NMe2)Z, in the gas"], "method": {"program": "The DFT code, in Gaussian basis sets, with all electrons and scalar relativity (X2C).", "structures": "Shapes, conformers and spins were searched with the learned potential OrbMol-v2. The lowest few of each spin were then relaxed in PBE0-D3(BJ), which also gave the harmonic vibrations. That used x2c-TZVPPall on C and H, and the energies' basis on other atoms.", "energies": "Single points on those structures, each with a search for lower electronic states, in x2c-TZVPPall (quadruple zeta from K on) with added diffuse functions, and with no counterpoise correction. Open shells are unrestricted, and so is a singlet where that lowers it. Each species has the spin that is lowest in ωB97M-V, which is the main method. ωB97M(2) is a double hybrid.", "CCSD(T)": "On restricted Hartree–Fock orbitals, in x2c-TZVPPall, plus MP2's change on going to x2c-QZVPPall with added diffuse functions. Hf to Hg instead have cc-pwCVTZ-PP and cc-pwCVQZ-PP, with core potentials. The valence is correlated, with any shells just under it, and the rest is frozen. It isn't extrapolated to a complete basis.", "thermal_terms": "An ideal gas at 1 bar, of rigid rotors with PBE0-D3(BJ)'s unscaled harmonic vibrations. The entropy of modes under about 100 cm⁻¹ is damped by Grimme's formula. Only one conformer counts, so entropies and free energies of floppy molecules are rough. All the methods share these terms, and the spin–orbit shift.", "charges_and_bond_orders": "Intrinsic charges and spin populations come from the DFT code's own form of intrinsic atomic orbitals, and bond orders are Wiberg–Mayer indices in similar orbitals.", "spin_orbit_coupling": "Only degenerate radicals' first-order lowering is counted, from their PBE0 orbitals, or for a free atom from the DFT code's built-in PBE atom."}, "check_against_measurements": "This kind of step is unchecked, as the check had no such case. On 16 measured enthalpies of reductive elimination (of H2, CH4, SiH4 or a halogen, mostly from groups 13 and 14), ωB97M-V is off by a mean of 11 kJ/mol (3.7%), and passes the marks that were set beforehand.", "check_of_the_search": "Of 139 random reactions that were searched again, with 2.5 times the effort and other random starts, 0 of 263 species and 2 of 32 saddles came out over 4 kJ/mol lower. The largest fall in a barrier was 41 kJ/mol (13%). The reaction enthalpies moved by a mean of 0.1 kJ/mol (0.04%). That leaves out 1 whose repeat hadn't ended.", "products_less_reactants": {"enthalpy_at_298_K_kJ_per_mol": {"ωB97M-V": 99.0, "PBE0-D3(BJ)": 112.0, "r²SCAN-D4": 107.4, "ωB97M(2)": 106.0, "CCSD(T)": 107.7}, "agreement": "The 5 values agree on its sign. They span 13 kJ/mol, or 13% of ωB97M-V's.", "its_parts_kJ_per_mol": {"ωB97M-V electronic energy": 116.9, "spin–orbit shift": 0.0, "PBE0-D3(BJ) zero-point energy": -18.0, "heating to 298 K": 0.0}, "PBE0-D3(BJ)_entropy_at_298_K_J_per_mol_K": 141, "ωB97M-V_Gibbs_energy_at_1_bar_kJ_per_mol": {"298 K": 57, "500 K": 26, "700 K": -5}, "D3(BJ)_dispersion's_part_of_PBE0's_value_kJ_per_mol": 7.5}, "barrier": {"path": "One step, in the reactant's spin, in which a hydrogen moves from the ligand's β carbon to the centre, through a four-membered ring. No other mechanism was searched, and one may be faster.", "search": "It's the lowest found in 16 tries with the learned potential OrbMol-v2, refined in PBE0-D3(BJ). It was followed downhill to both sides in PBE0-D3(BJ) too.", "check_against_measurements": "This reaction counts as unchecked, as the check had too few cases like it. A check on 9 measured activation energies (of β-hydride elimination from alkyls of B, Al and Ga, and of the decay of SiH4, Si2H6 and GeH4) missed its marks, as only 5 gave a saddle in PBE0. With ωB97M-V added for such saddles, 9 of the same cases give one, and ωB97M-V is off by a mean of 10 kJ/mol (6.3%), and most on Si2H6, whose saddle lies under its products. Its changes between like molecules are 83% off, and too few are clear for a verdict.", "from_the_separate_reactants_to_the_saddle_without_tunnelling": {"enthalpy_at_298_K_kJ_per_mol": {"ωB97M-V": 176.7, "PBE0-D3(BJ)": 172.9, "r²SCAN-D4": 160.7, "ωB97M(2)": 179.5, "CCSD(T)": 172.9}, "agreement": "The 5 values agree on its sign. They span 19 kJ/mol, or 11% of ωB97M-V's.", "its_parts_kJ_per_mol": {"ωB97M-V electronic energy": 193.2, "spin–orbit shift": 0.0, "PBE0-D3(BJ) zero-point energy": -15.5, "heating to 298 K": -1.0}, "PBE0-D3(BJ)_entropy_at_298_K_J_per_mol_K": 2, "ωB97M-V_Gibbs_energy_at_1_bar_kJ_per_mol": {"298 K": 176, "500 K": 175, "700 K": 175}, "D3(BJ)_dispersion's_part_of_PBE0's_value_kJ_per_mol": -1.5}, "saddle_in_PBE0-D3(BJ)": {"imaginary_wavenumber_cm⁻¹": 637, "breaking": [{"bond": "C–H", "length_Å": 1.629, "order": 0.43}, {"bond": "Zn–N", "length_Å": 2.086, "order": 0.14}], "forming": [{"bond": "Zn–H", "length_Å": 1.68, "order": 0.18}], "moving_hydrogen's_intrinsic_charge_e": -0.35, "centre's_intrinsic_charge_e": 1.3, "atoms_Å": "Zn 0.000 0.000 0.000; C -1.612 -0.858 -0.611; H -1.570 -1.922 -0.371; H -1.693 -0.759 -1.695; H -2.499 -0.429 -0.148; C 2.064 0.687 0.396; N 1.940 0.043 -0.767; C 1.908 0.920 -1.921; H 2.327 0.090 1.267; H 2.420 1.721 0.446; H 0.644 1.142 1.051; H 1.869 0.324 -2.833; H 1.034 1.598 -1.934; H 2.798 1.560 -1.967"}}, "rates": {"method": "Transition-state theory for this one path, with no tunnelling or recrossing. It's capped where the step or its reverse would outrun the collisions of hard spheres 5 Å across. It's the forward rate alone, in the high-pressure limit, so a small molecule at a reactor's pressure can be far slower, and a surface far faster. The rates aren't checked against measurements, and an error of 10 kJ/mol changes one 8-fold at 300 °C. The methods share their entropies, whose error can be tenfold too, and isn't in the spread.", "200 °C": {"log10_of_the_rate_per_s": {"ωB97M-V": -6.4, "PBE0-D3(BJ)": -6.0, "r²SCAN-D4": -4.6, "ωB97M(2)": -6.7, "CCSD(T)": -6.0}, "spread_across_methods_in_powers_of_ten": 2.1, "in_ωB97M-V": {"set_by": "the saddle", "ΔH_kJ_per_mol": 177, "log10_of_the_prefactor_of_exp(−ΔH/RT)_per_s": 13.1}}, "300 °C": {"log10_of_the_rate_per_s": {"ωB97M-V": -2.9, "PBE0-D3(BJ)": -2.5, "r²SCAN-D4": -1.4, "ωB97M(2)": -3.1, "CCSD(T)": -2.5}, "spread_across_methods_in_powers_of_ten": 1.7, "in_ωB97M-V": {"set_by": "the saddle", "ΔH_kJ_per_mol": 177, "log10_of_the_prefactor_of_exp(−ΔH/RT)_per_s": 13.2}}, "400 °C": {"log10_of_the_rate_per_s": {"ωB97M-V": -0.4, "PBE0-D3(BJ)": -0.1, "r²SCAN-D4": 0.8, "ωB97M(2)": -0.6, "CCSD(T)": -0.1}, "spread_across_methods_in_powers_of_ten": 1.5, "in_ωB97M-V": {"set_by": "the saddle", "ΔH_kJ_per_mol": 177, "log10_of_the_prefactor_of_exp(−ΔH/RT)_per_s": 13.3}}}, "species": [{"species": "ZnMe(NMe2)", "name": "(dimethylamido)(methyl)zinc", "formula": "C3H9NZn", "spin": "singlet", "starts_relaxed": {"by the learned potential": 24, "by DFT, until clearly higher": 1}, "in_PBE0-D3(BJ)": {"bonds_to_the_centre": [{"ligand": "Me", "count": 1, "distances_Å": {"Zn–C": 1.91}, "bond_order": 0.64, "relaxed_force_constant_N_per_m": 242, "ligand's_intrinsic_charge_e": -0.54}, {"ligand": "NMe2", "count": 1, "distances_Å": {"Zn–N": 1.806}, "bond_order": 0.46, "relaxed_force_constant_N_per_m": 346, "ligand's_intrinsic_charge_e": -0.71}], "angles_degrees": {"C–Zn–N": [180]}, "centre's_charge_e": {"intrinsic": 1.25, "Bader": 0.92}, "dipole_moment_D": 0.43, "highest_filled_level_eV": -5.56, "orbital_gap_eV": 5.18, "zero_point_energy_kJ_per_mol": 305.9, "entropy_at_298_K_J_per_mol_K": 372, "strongest_harmonic_infrared_bands_[cm⁻¹,km/mol]": [[1017, 108], [1240, 69], [2948, 288], [2968, 143], [3086, 62]], "atoms_Å": "Zn 0.000 0.000 0.000; C -1.664 -0.935 -0.071; H -1.759 -1.618 0.776; H -1.736 -1.526 -0.986; H -2.507 -0.243 -0.046; C 2.253 1.218 1.288; N 1.578 0.875 0.067; C 2.290 1.330 -1.095; H 3.262 0.780 1.338; H 2.374 2.308 1.402; H 1.702 0.862 2.162; H 1.767 1.057 -2.015; H 2.413 2.425 -1.103; H 3.301 0.897 -1.155"}}, {"species": "ZnHMe", "name": "hydrido(methyl)zinc", "formula": "CH4Zn", "spin": "singlet", "starts_relaxed": {"by the learned potential": 24, "by DFT, until clearly higher": 3}, "in_PBE0-D3(BJ)": {"bonds_to_the_centre": [{"ligand": "H", "count": 1, "distances_Å": {"Zn–H": 1.526}, "bond_order": 0.55, "relaxed_force_constant_N_per_m": 220, "ligand's_intrinsic_charge_e": -0.51}, {"ligand": "Me", "count": 1, "distances_Å": {"Zn–C": 1.926}, "bond_order": 0.51, "relaxed_force_constant_N_per_m": 231, "ligand's_intrinsic_charge_e": -0.58}], "angles_degrees": {"C–Zn–H": [180]}, "centre's_charge_e": {"intrinsic": 1.1, "Bader": 0.77}, "dipole_moment_D": 0.49, "highest_filled_level_eV": -7.56, "orbital_gap_eV": 7.21, "zero_point_energy_kJ_per_mol": 108.8, "entropy_at_298_K_J_per_mol_K": 253, "strongest_harmonic_infrared_bands_[cm⁻¹,km/mol]": [[438, 75], [574, 15], [706, 131], [1940, 223], [3123, 22]], "atoms_Å": "Zn 0.000 0.000 0.000; H -0.489 -0.570 1.329; C 0.618 0.719 -1.676; H -0.087 0.501 -2.482; H 1.585 0.294 -1.955; H 0.734 1.804 -1.620"}}, {"species": "MeN=CH2", "name": "N-methylmethanimine", "formula": "C2H5N", "smiles": "C=NC", "spin": "singlet"}], "run_times": ["search over shapes, conformers and spins, with the learned potential OrbMol-v2, 3 runs (6 to 14 atoms): 21 to 48 s each on 4 vCPUs (AMD EPYC, Intel Xeon).", "PBE0-D3(BJ) relaxations and vibrations, in the DFT code, 3 runs (6 to 14 atoms): 34 to 110 s each on 4 vCPUs (AMD EPYC).", "single points in four functionals, with PBE0's charges and bond orders, in the DFT code, 4 runs (6 to 14 atoms): 23 to 129 s each on 4 vCPUs (AMD EPYC).", "CCSD(T) in a triple-zeta basis, and MP2 in a quadruple-zeta one, in the DFT code, 2 runs (14 atoms): 79 to 97 s each on 16 vCPUs (AMD EPYC).", "CCSD(T) in a triple-zeta basis, and MP2 in a quadruple-zeta one, in the DFT code, 2 runs (6 to 8 atoms): 6 to 12 s each on 8 vCPUs (AMD EPYC).", "search for the saddle point, with the learned potential OrbMol-v2 (14 atoms): 87 s on 4 vCPUs (Intel Xeon).", "PBE0-D3(BJ) saddle search and vibrations, in the DFT code (14 atoms): 488 s on 4 vCPUs (AMD EPYC)."]}